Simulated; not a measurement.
{"material": "an amorphous solid of 47.7% Li₂O, 52.3% B₂O₃ by moles", "nominal_atomic_percent": {"B": 25.85, "Li": 23.58, "O": 50.57}, "how_its_cells_were_made": "The learned potential PET-MAD-S 1.6 cooled 6 melts of about 101 atoms (starting temperature 1800 to 2400 K) at 49 to 65 K/ps, with its pressure corrected to DFT's, to 45% of their starting temperature, and then to 300 K in a few ps. VASP, in r²SCAN+rVV10 without spin, then relaxed each glass's atoms and volume at 0 K. Springs kept the hot anions from pairing. So fast a quench leaves more disorder than a real glass has, and the composition may really crystallise or unmix.", "cell": "Number 2 of 6. One cell's values scatter about the glass's.", "atoms_in_the_cell": {"B": 26, "Li": 24, "O": 51}, "structure": {"method": "A learned potential's quench, last relaxed in r²SCAN+rVV10 by our DFT code.", "cubic_cell_side_angstrom": 9.853, "positions_angstrom": {"B": [[5.07, 4.59, 0.44], [3.01, 9.67, 5.46], [6.51, 3.49, 5.75], [8.2, 4.81, 7.12], [2.4, 4.08, 2.75], [1.17, 8.64, 1.2], [4.92, 5.32, 5.99], [6.18, 1.82, 2.39], [9.62, 1.71, 4.57], [2.73, 9.64, 2.95], [8.15, 3.32, 3.76], [0.76, 0.54, 9.07], [7.48, 8.63, 1.45], [9.23, 7.02, 6.8], [3.54, 8.09, 8.76], [2.9, 0.62, 7.84], [0.21, 4.26, 8.83], [8.54, 5.58, 3.3], [0.53, 6.3, 4.73], [6.81, 7.67, 3.5], [0.81, 6.34, 2.28], [6.74, 2.78, 0.24], [3.74, 2.02, 2.22], [4.62, 1.53, 6.38], [3.31, 7.55, 4.16], [2.85, 5.22, 4.96]], "Li": [[1.65, 7.99, 6.71], [2.28, 2.23, 4.78], [0.17, 3.7, 1.7], [6.84, 6.51, 5.49], [7.18, 0.25, 4.87], [8.07, 4.93, 0.95], [2.33, 5.57, 7.36], [0.36, 0.74, 6.52], [5.47, 3.15, 8.03], [5.17, 9.47, 3.41], [2.81, 5.26, 0.43], [5.44, 9.17, 9.53], [4.66, 6.16, 8.39], [7.85, 0.8, 9.76], [0.41, 4.1, 5.69], [5.53, 4.64, 3.09], [8.88, 8.68, 9.08], [2.8, 3.13, 8.67], [8.43, 2.54, 8.16], [8.36, 0.77, 2.79], [1.1, 6.93, 9.12], [4.63, 7.19, 1.58], [9.83, 8.75, 3.65], [5.01, 8.18, 6.02]], "O": [[4.41, 0.39, 5.63], [7.6, 6.58, 3.74], [1.48, 9.44, 2.25], [3.13, 8.2, 5.37], [7.57, 2.98, 4.93], [3.68, 0.67, 2.22], [9.42, 5.25, 4.4], [1.68, 5.02, 2.07], [5.0, 2.59, 2.3], [6.41, 8.01, 2.2], [5.63, 2.39, 6.15], [4.32, 4.34, 9.17], [1.01, 6.97, 3.54], [9.22, 2.51, 3.38], [1.49, 4.67, 8.86], [3.64, 4.8, 6.14], [9.3, 5.89, 2.09], [9.28, 3.79, 9.82], [9.11, 0.47, 4.68], [6.3, 8.31, 4.58], [7.13, 3.97, 7.04], [3.5, 8.34, 3.05], [2.2, 0.11, 6.64], [2.66, 7.27, 8.14], [1.6, 5.66, 5.52], [6.42, 4.12, 0.42], [9.65, 7.5, 7.95], [4.46, 7.59, 9.63], [0.58, 2.3, 5.46], [9.41, 0.83, 8.55], [3.74, 9.46, 8.47], [1.22, 7.25, 1.18], [5.8, 4.61, 5.14], [0.84, 9.2, 9.83], [3.58, 6.22, 4.16], [2.65, 2.87, 2.07], [8.6, 8.94, 2.11], [3.78, 1.77, 7.44], [2.44, 0.36, 4.26], [9.43, 4.28, 7.51], [7.23, 8.94, 0.14], [6.46, 0.95, 3.32], [2.71, 4.03, 4.08], [8.14, 6.11, 6.77], [5.32, 6.41, 6.64], [7.73, 4.34, 2.95], [7.13, 2.05, 1.39], [9.83, 7.37, 5.61], [6.72, 2.09, 8.96], [4.64, 5.29, 1.5], [1.91, 1.23, 8.75]]}}, "density": {"method": "The volume that VASP's r²SCAN+rVV10 gave after the learned potential's quench.", "known_error": "It was 4% from the measured density (root mean square) in 45 oxide glasses and dense films.", "g_per_cm3": 2.19}, "thermal_conductivity": {"method": "Calculated by the harmonic theory of Allen and Feldman, in r²SCAN+rVV10 without spin, by our plane-wave PAW DFT code. That relaxed the cell's atoms again at its volume, to 0.003 eV/Å, and found its force constants by perturbation theory, at 500 eV and Γ. They were interpolated to 4×4×4 wavevectors, with the long-ranged forces of the Born charges. A mode's diffusivity sums its couplings to the others by the heat flux, and we gave that sum's delta function a Gaussian's standard deviation of 1.7 meV, which is four spacings of the lower half of the modes. The modes have Bose–Einstein statistics, and the structure is frozen at every temperature. Anharmonicity, the long free paths of sound waves, any electrons' heat and a film's interfaces are left out.", "known_error": "It usually reads low, and it failed its check on films. For about 55 bulk oxide glasses at room temperature, it gave a median 0.8 of the measured value, and 0.65 to 1.1 for eight in ten. About a quarter of those were measured as diffusivities, which we multiplied by our own heat capacities. For 19 oxide and nitride films the median was 0.8 too, but that range was 0.5 to 1.6, and it predicted the changes between one laboratory's films no better than assuming none. In–Zn and In–Ga–Zn oxides read 0.45 to 0.75, and no oxide of Hf or Zr could be checked. Other temperatures are nearly unchecked, and the cold values can be much lower still, as Si₃N₄'s was at 100 K.", "at_300_k_w_per_m_k": 0.938, "along_x_y_and_z_at_300_k_w_per_m_k": [0.955, 1.03, 0.825], "by_temperature_w_per_m_k": {"100 K": 0.435, "150 K": 0.617, "200 K": 0.753, "250 K": 0.857, "300 K": 0.938, "400 K": 1.05, "500 K": 1.13, "600 K": 1.18}}, "dielectric_response": {"method": "Perturbation theory in r²SCAN+rVV10 by our DFT code, on a shifted 2×2×2 mesh, with the ions' part from the harmonic modes at Γ. One soft mode can dominate that part in a cell.", "known_error": "These weren't themselves checked against measurements. In 356 oxide cells both constants were a median 2% above those of a method in VASP, whose static constant erred by about 25% against measured oxides. That one was 1.6 to 1.8 times too high for five of nine films with much La or Zr, and only 0.4 to 0.6 of the four highest measured constants, those of Nb₂O₅, SrTa₂O₆, LaLuO₃ and a bismuth borate.", "electronic_dielectric_constant": 2.45, "static_dielectric_constant": 7.12, "mean_born_charges_e": {"B": 2.19, "Li": 1.04, "O": -1.61}}, "run_times": ["r²SCAN+rVV10 relaxation, perturbation theory with a field and Allen–Feldman sums in our DFT code (101 atoms): 286 s on 16 vCPUs (Intel Xeon)."]}